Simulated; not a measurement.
{"formula": "CsNpPuCl6", "space_group": "P-31c", "property": "magnetic ground state among collinear orders", "method": {"name": "r²SCAN+U (U = 1 eV on Np and 1 eV on Pu)", "program": "dft", "known_error": "Our tests don't give its error for the magnetic order of a compound of Np or Pu, and it can choose the wrong order, or give one to a crystal that really has none."}, "notes": ["The moments are spins alone, and a site's is that within a sphere whose radius is about 0.4 of its atom's shortest bond.", "The values with spin–orbit coupling rest on a further run, with no atom moved and the spins started along c. All the others leave it out. A small change in an actinide's spin doesn't show that the coupling matters little.", "The moments on neptunium and plutonium are the spins alone, without the orbital moment, which opposes the spin and is usually as large or larger. The real moments on neptunium and plutonium, and their order, may be quite different, or they may vanish. With five 5f electrons plutonium's real moment is about 1 μB at most, and with six it is zero, so a larger spin here doesn't mean a larger real moment.", "With spin–orbit coupling a gap in r²SCAN+U is usually too narrow, so it needn't be nearer the real one than the gap without."], "caution": "Some of these results are doubtful; see the notes after them.", "values": {"magnetic_order": "ferromagnetic", "kind_of_order_is_decided_in_this_method": false, "net_moment_μB_per_formula_unit": 10.0, "magnetisation_T": 0.33, "site_moments_μB": {"Np": 3.77, "Pu": 5.42}, "with_spin_orbit": {"sizes_of_spin_moments_μB": {"Np": 3.65, "Pu": 5.24}, "net_spin_moment_μB_per_formula_unit": 9.74}, "without_it_on_the_same_k_points": {"sizes_of_spin_moments_μB": {"Np": 3.77, "Pu": 5.42}, "net_spin_moment_μB_per_formula_unit": 10.0}, "list_of_orders": [{"order": "parallel spins", "energy_meV_per_magnetic_atom": 0}, {"order": "spins opposed in none of the Np–Pu pairs at 4.28 Å and half at 7.44 Å", "energy_meV_per_magnetic_atom": 0.0}, {"order": "spins opposed in none of the Np–Pu pairs at 4.28 Å and all at 7.44 Å", "energy_meV_per_magnetic_atom": 0.0}, {"order": "spins opposed in 1/3 of the Np–Pu pairs at 4.28 Å and none at 7.44 Å", "energy_meV_per_magnetic_atom": 9.4}, {"order": "spins opposed in all of the Np–Pu pairs at 4.28 Å and none at 7.44 Å", "energy_meV_per_magnetic_atom": 33}, {"order": "Np opposed to Pu (spins opposed in all of the Np–Pu pairs at 4.28 Å and all at 7.44 Å)", "energy_meV_per_magnetic_atom": 33}]}, "structure": {"cell": {"a": 7.407, "c": 14.879}, "sites": [["Cs", "2b", 0, 0, 0], ["Np", "2c", "1/3", "2/3", 0.25], ["Pu", "2d", "2/3", "1/3", 0.25], ["Cl", "12i", 0.0095, 0.3835, 0.1427]], "relaxed_in": "r²SCAN+U (U = 1 eV on Np and 1 eV on Pu)", "starting_structure": "a calculated one from the Alexandria database"}, "ground_state": {"method": "r²SCAN+U", "program": "dft", "energy_above_hull_meV_per_atom": 44}, "notes_on_the_results": {"notes": ["By their coarse meshes of k-points, the list's energies can be several meV off.", "The lowest calculated mixture of competing phases rests on the fitted energy of Np, with which that metal's compounds can be off by 1 eV for each of its atoms. Alloys and other metal-rich compounds of Np are left out in r²SCAN+U, and one of them might lower the mixture.", "The magnetic order is undecided, since the lowest states are too close to rank with confidence. One of them has opposed spins and no net moment, and the values are for another.", "This is the lowest state found from 13 collinear starts. The list's distances and energies, per Np or Pu atom, are from rougher runs with fewer k-points, on the structure relaxed from parallel spins. The list leaves out further states, from +9.4 up.", "The electrons with a U may settle in several states, and this is the lowest that a search found in this cell. A run that starts from free atoms' orbitals, with high parallel spins, ends instead in another insulating state. That lies 12 meV per atom above the lowest state that a search of the orbitals finds, with both on a starting guess that a learned potential had relaxed and DFT hadn't."]}}